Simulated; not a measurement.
{"formula": "Cs2Rb3TlBr6", "space_group": "C2/m", "property": "refractive index and optical absorption", "method": {"name": "r²SCAN with spin–orbit coupling, by independent particles, with the shift that would give HSE06's gap without the coupling, and without excitons, local fields or phonons", "program": "dft", "known_error": "In our tests it missed 15 measured gaps of compounds of Tl, Pb or Bi by 0.4 eV on average, mostly too low, and eight refractive indices were 4% too high."}, "notes": ["Each transition is smeared by 0.1 eV, which limits how well an onset is placed.", "In our tests on five halides of Tl or Pb, HSE06's gap with the coupling was 0.4 to 1.0 eV narrower than the measured one.", "The remaining notes are on the crystal's structure and ground state.", "Without spin–orbit coupling, the gap in r²SCAN+rVV10 of a halide of Tl or Pb is typically about 10% too narrow.", "With spin–orbit coupling a gap in r²SCAN+rVV10 is usually too narrow, so it needn't be nearer the real one than the gap without."], "values": {"refractive_index_at_long_wavelengths": 1.7, "electronic_permittivity": 2.89, "refractive_index_at_589_nm": 1.74, "birefringence_at_long_wavelengths": 0.008, "birefringence_at_589_nm": 0.009, "abbe_number": 26, "onset_of_direct_absorption_at_1_per_μm_eV": 4.47, "onset_above_band_gap_eV": 0.01, "onset_of_direct_absorption_at_10_per_μm_eV": 4.69, "direct_absorption_at_589_nm_per_μm": 0, "efficiency_of_an_ideal_solar_cell_0.5_μm_thick_by_direct_absorption_percent": 0.0}, "structure": {"cell": {"a": 21.387, "b": 4.888, "c": 9.837, "beta": 103.69}, "sites": [["Cs", "4i", 0.3352, 0, 0.1695], ["Rb", "2a", 0, 0, 0], ["Rb", "4i", 0.3322, 0, 0.6638], ["Tl", "2c", 0, 0, 0.5], ["Br", "4i", 0.1632, 0, 0.0936], ["Br", "4i", 0.1634, 0, 0.5704], ["Br", "4i", 0.4953, 0, 0.7405]], "relaxed_in": "r²SCAN+rVV10", "starting_structure": "a calculated one from the Alexandria database"}, "ground_state": {"method": "r²SCAN+rVV10", "program": "dft", "energy_above_hull_meV_per_atom": 30, "magnetic_order": "none"}, "notes_on_the_results": {"notes": ["Every transition is moved up by 0.48 eV, which without the coupling would make the least direct gap 4.83 eV, as in HSE06. The coupling narrows r²SCAN's least direct gap by 0.36 eV, to 3.99 eV, which the shift makes 4.47 eV. It narrows r²SCAN's band gap by 0.31 eV, and the same change turns the 4.77 eV in HSE06 into 4.46 eV.", "All polarisations reach 1 per μm together, at 4.47 eV.", "Up to 11 eV, the mean ε₂, smoothed by 0.1 eV, has 5 peaks, of which the lowest in energy and the most prominent are 1.5 at 4.8 eV, 2.1 at 5.5 eV, 2.7 at 8.5 eV and 3.2 at 9.7 eV.", "Without the coupling, by the same functional and shift, absorption would reach 1 per μm at 4.83 eV, which is 0.06 eV above its band gap of 4.77 eV; the spread between polarisations would be 0.36 eV; the index at 589 nm would be 1.73; the Abbe number would be 28.2; a film's efficiency would be 0.0%."]}, "run_times": {"this_property": ["r²SCAN single point (12 atoms, 24 k-points): 12 s on 4 vCPUs (Intel Xeon).", "r²SCAN single point (12 atoms, 96 k-points): 9 s on 16 vCPUs (Intel Xeon).", "r²SCAN single point with band energies, 2 runs (12 atoms, 24 k-points): 10 s (bands at 33 k-points) and 12 s (bands at 61 k-points) on 16 vCPUs (Intel Xeon).", "HSE06 single point with band energies (12 atoms, 15 k-points, bands at 7 k-points): 21 s on 16 vCPUs (Intel Xeon).", "r²SCAN+SOC single point with band energies (12 atoms, 24 k-points, with a search for the band edges over many further k-points): 24 s on 16 vCPUs (Intel Xeon).", "r²SCAN+SOC single point with independent-particle optics (12 atoms, 80 k-points, 640-point k-mesh for the optics, 266 bands): 11 min on 16 vCPUs (AMD EPYC).", "r²SCAN single point with independent-particle optics (12 atoms, 80 k-points, 640-point k-mesh for the optics, 133 bands): 93 s on 16 vCPUs (Intel Xeon).", "r²SCAN single point with independent-particle optics (12 atoms, 36 k-points, 133 bands, k·p interpolation between the k-points): 92 s on 4 vCPUs (Intel Xeon).", "Together these used 3.7 vCPU-hours."]}}